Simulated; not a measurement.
{"formula": "BaSrMgAsP", "space_group": "Cmc2_1", "property": "spontaneous polarisation and its reversal", "method": {"name": "r²SCAN+rVV10, by the Berry phase along a path from a relaxed non-polar structure, at 0 K", "program": "The DFT code, with our own scripts for that structure, the path, the branch and the barrier", "known_error": "In our tests on 22 ferroelectric phases, the polarisation at 0 K was typically 28% from the one measured at finite temperature and usually too high, by half or more in all five with barriers under 5 meV per atom. At worst it was 6.6 times the measured one in SrBi₂Ta₂O₉ and 3.5 times in Sn₂P₂S₆, or 1.9 and 2.3 times other published values, which we took up only after seeing those misses. No measurement tests the barrier or the field."}, "notes": ["The polarisation is the change from the reference, a non-polar structure halfway to the reversed crystal, on the one branch that the Berry phase follows over 6 points of a path from there to the crystal, which are interpolated and not relaxed. It is the charge that this route carries, and one that moves other atoms, or turns whole molecules, can give another size or the opposite sign.", "The reference was relaxed with its symmetry held, and is given with its own axes, origin and order of sites.", "The shifts of the crystal's sites run from the reference to the crystal, and are measured from the mean of the As atoms.", "The reference is the top of the path. Another route could be easier.", "The ideal field comes from the path's steepest slope of the energy against the polarisation, with the whole crystal turning over at once. Real crystals switch at far lower fields, by moving the walls between domains, if they don't break down first.", "The search went on to far references, which take a large shear, or a shift of over 1.2 Å for some atom or 0.56 Å as a root mean square.", "References were sought only in the crystal's primitive cell. An antipolar order that needs a larger cell wasn't tried, and could lie far lower, even below the crystal.", "The remaining notes are on the crystal's structure and ground state.", "The gap in r²SCAN+rVV10 is typically 20 to 30% too narrow, by our tests."], "values": {"spontaneous_polarisation_μC_per_cm2": 14.4, "switching_barrier_upper_bound_meV_per_atom": 67.0, "polar_well_depth_upper_bound_meV_per_atom": 67.0, "ideal_switching_field_upper_bound_MV_per_cm": 42.5, "its_components_along_the_axes_μC_per_cm2": {"c": 14.4}, "quanta_between_branches_μC_per_cm2": {"c": 40.9}, "shifts_along_the_polarisation_Å": {"Ba": -0.51, "Sr": -0.1, "Mg": 0.64, "As": 0.0, "P": -0.44}, "reference_band_gap_eV": 0.46, "reference_energy_above_the_crystal_meV_per_atom": 67.0, "reference_structure": {"space_group": "Cmcm", "cell": {"a": 4.566, "b": 17.519, "c": 7.299}, "sites": [["Ba", "4c", 0, 0.194, 0.25], ["Sr", "4a", 0, 0, 0], ["Mg", "4c", 0, 0.4057, 0.25], ["As", "4c", 0, 0.836, 0.25], ["P", "4c", 0, 0.5552, 0.25]]}}, "structure": {"cell": {"a": 4.484, "b": 17.455, "c": 7.426}, "sites": [["Ba", "4a", 0, 0.1996, 0], ["Sr", "4a", 0, 0.0311, 0.3045], ["Mg", "4a", 0, 0.409, 0.155], ["As", "4a", 0, 0.1649, 0.5683], ["P", "4a", 0, 0.4462, 0.5091]], "relaxed_in": "r²SCAN+rVV10", "starting_structure": "a calculated one from the Open Quantum Materials Database"}, "ground_state": {"method": "r²SCAN+rVV10", "program": "dft", "energy_above_hull_meV_per_atom": 3, "magnetic_order": "none"}, "notes_on_the_results": {"notes": ["The path has a gap at every point that was calculated.", "A far one, in space group C2/c, lies 444 meV per atom above the crystal. It gives no polarisation, since it has no gap, or one under 0.15 eV, in r²SCAN+rVV10 (whose gaps are usually too narrow)."]}, "run_times": {"this_property": ["r²SCAN+rVV10 relaxation (10 atoms, 36 k-points, 6 steps): 17 s on 4 vCPUs (Intel Xeon).", "r²SCAN+rVV10 relaxation, 4 runs (10 atoms): from 10 s (60 k-points, 3 steps) to 19 s (135 k-points, 7 steps) on 16 vCPUs, summing to 56 s.", "r²SCAN+rVV10 single point (10 atoms, 160 k-points): 12 s on 4 vCPUs (Intel Xeon).", "r²SCAN+rVV10 single point (10 atoms, 315 k-points): 15 s on 16 vCPUs (AMD EPYC).", "r²SCAN+rVV10 single point with band energies (10 atoms, 120 k-points, bands at 102 k-points): 9 s on 16 vCPUs (Intel Xeon).", "r²SCAN+rVV10 single point with band energies (10 atoms, 120 k-points, bands at 17 k-points): 12 s on 4 vCPUs (Intel Xeon).", "r²SCAN+rVV10 single point with Berry-phase polarisation, 6 runs (10 atoms, 245 k-points): 10 to 12 s each on 16 vCPUs, summing to 64 s.", "Together these used 41 vCPU-minutes."]}}